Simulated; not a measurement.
{"formula": "LuBi3O6", "space_group": "R-3", "property": "quasiparticle band gap", "method": {"name": "G₀W₀ from r²SCAN with the DFT code's correction for the incomplete basis and the self-energy's off-diagonal terms, without phonons or spin–orbit coupling, but for the values that name the coupling", "program": "The DFT code, with the basis correction and the off-diagonal terms from", "known_error": "In our tests on 3 compounds of Lu, G₀W₀ from r²SCAN with the basis correction and the self-energy's diagonal alone was 0.5 eV (8%) wider than the one measured band gap, of 5.79 eV. It lay from 0 to 0.12 eV below the 2 measured optical gaps, which excitons can lower, and differed from them by 4% in the median. Spin–orbit coupling was included in 2 of those tests. This record also has the off-diagonal terms, which usually narrow the gaps of Lu's oxides. With them and with spin–orbit coupling, in one compound of Lu, G₀W₀ from r²SCAN was 0.1 eV (1%) wider than the one measured band gap, of 5.79 eV. In our tests on nine simple compounds of Tl, Pb or Bi, with an extrapolated basis, G₀W₀ from r²SCAN was 0.3 eV too wide on average with spin–orbit coupling."}, "notes": ["For the gap with spin–orbit coupling, each band edge is moved as the coupling moves it in r²SCAN.", "r²SCAN puts lutetium's filled 4f level too high, so the change that the coupling makes there may be far too large.", "Excitons absorb light below this gap: by some tens of meV in a covalent semiconductor, by up to several tenths of an eV in an oxide, and by 1 to 4 eV where molecular ions or separate groups, such as NO₂⁻ or VO₄³⁻, hold them.", "Coordinates of k are in the reciprocal axes of the conventional cell."], "values": {"band_gap_eV": 3.77, "gap_type": "indirect", "valence_top_at": "zone-boundary point k = (0.5, 0.5, 0)", "conduction_bottom_at": "zone-boundary point k = (0, 1, 0.5)", "least_direct_gap_eV": 3.9, "least_direct_gap_at": "zone-boundary point k = (0, 1, 0.5)", "numerical_error_eV": 0.25, "quasiparticle_weight_at_valence_top": 0.76, "quasiparticle_weight_at_conduction_bottom": 0.81, "gap_between_the_same_states_in_r²SCAN_eV": 2.75, "gap_between_the_same_states_with_bare_exchange_eV": 10.0, "band_gap_with_spin_orbit_eV": 3.51, "least_direct_gap_with_spin_orbit_eV": 3.6}, "structure": {"cell": {"a": 10.336, "c": 10.951}, "sites": [["Lu", "3a", 0, 0, 0], ["Lu", "3b", 0, 0, 0.5], ["Bi", "18f", 0.0494, 0.257, 0.2058], ["O", "18f", 0.021, 0.1737, 0.869], ["O", "18f", 0.0526, 0.202, 0.3921]], "relaxed_in": "r²SCAN", "starting_structure": "a calculated one from the Materials Project"}, "ground_state": {"method": "r²SCAN", "program": "dft", "energy_above_hull_meV_per_atom": 67, "band_gap_eV": 2.75, "band_gap_with_spin_orbit_eV": 2.5, "magnetic_order": "none"}, "notes_on_the_results": {"notes": ["On 16 k-points, with the screening and the empty bands cut off at 100 eV, G₀W₀'s gap is an unconverged 3.37 eV between the two states that form the edges with the basis correction, but before the bands mix. Extrapolating the mesh, from 8 and 16 points, changes that by −0.01 eV. The DFT code's own correction for the incomplete basis, taken from two further runs on that finer mesh, one without it and one with it and with the program's own choice of bands and screening cutoff, changes it by +0.46 eV. The self-energy's off-diagonal terms, which let the bands mix, are from one more run on that mesh, and change the gap by −0.06 eV. The numerical error is about ±0.25 eV, mostly from the basis. The basis's share of that error isn't measured for this crystal, but is taken as 40% of the correction, and at least 0.25 eV. That of the mixing isn't estimated, and is left out.", "Where r²SCAN mixes Lu's filled 4f levels into the valence top, the off-diagonal terms can undo part of that and raise the top, though no second code has checked by how much.", "The weights Z, the gaps between the same states and any remark on the bands' order are for the states before they mix.", "The compact f levels of Lu converge very slowly with the basis in GW, so where they form a band edge, the gap rests on the DFT code's correction for that basis, and may be off by a few tenths of an eV. Its accuracy isn't established for Lu, where the error may be larger.", "The quasiparticle equation is linearised, but for the off-diagonal terms' effect, which is the difference between its roots with and without them. The weights Z are from the runs without the basis correction.", "The DFT code gives the quasiparticle levels and their correction for the basis, and our own scripts extrapolate them in k-points and interpolate them onto a denser mesh of k-points."]}, "run_times": {"this_property": ["G₀W₀@r²SCAN quasiparticle energies with their ground state (20 atoms, 2×2×2 k-mesh, 873 bands, 100 eV screening cutoff): 35 s on 4 vCPUs (Intel Xeon).", "G₀W₀@r²SCAN quasiparticle energies with their ground state (20 atoms, 16 k-points, 873 bands, 100 eV screening cutoff): 23 s on 16 vCPUs (AMD EPYC).", "r²SCAN single point with band energies (20 atoms, 54 k-points, bands at 2 k-points): 13 s on 4 vCPUs (Intel Xeon 6975P-C).", "G₀W₀@r²SCAN quasiparticle energies without the basis correction, with their ground state (20 atoms, 16 k-points, 873 bands, 100 eV screening cutoff): 67 s on 4 vCPUs (Intel Xeon).", "G₀W₀@r²SCAN quasiparticle energies with the basis correction, with their ground state (20 atoms, 16 k-points, 568 bands, 101 eV screening cutoff): 62 s on 4 vCPUs (Intel Xeon).", "G₀W₀@r²SCAN quasiparticle energies with the basis correction and off-diagonal terms, with their ground state (20 atoms, 16 k-points, 568 bands, 101 eV screening cutoff): 2.2 min on 4 vCPUs (Intel Xeon).", "r²SCAN+SOC single point with band energies (20 atoms, 54 k-points, with a search for the band edges over many further k-points): 4 s on one H100 GPU.", "Together these used 27 vCPU-minutes and 4 s of an H100."]}}